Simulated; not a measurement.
{"guest": "Si", "face": "CoSi₂(110)", "about": "Si in place of Co, from the face inwards. That bears on whether it gathers at the face of a growing film of CoSi2, or is buried in it. The face was cut from the crystal with a = 5.35 Å, with Co and Si outermost.", "method": "Plane-wave PAW DFT in VASP 6.6.1, with its usual datasets at 450 eV. rev-vdW-DF2 made the structures, from the proposals of the learned potential PET-MAD. RPBE, BEEF-vdW and r²SCAN+rVV10 are single points on those, with all lengths scaled to each one's own lattice. The face is an ideal one, in a small cell with no other defect, and energies are electronic unless they say otherwise. The slab is Co24Si48, 9.5 Å thick with its lowest 24 atoms held, in a cell of 0.81 nm² by 23 Å. Its k-mesh is 2×2 shifted for structures and 4×4 shifted for energies, which are extrapolated from a Gaussian smearing of 0.2 eV, and have a dipole correction. The slab's runs have no spin, and each state was tested for a magnet from one start in rev-vdW-DF2. Against rev-vdW-DF2's, lengths are +0.7% in RPBE, +0.2% in BEEF-vdW, -0.7% in r²SCAN+rVV10. The guest is counted from solid Si, and the atom that it replaces from ferromagnetic solid Co, which needn't be in equilibrium with this compound.", "search": "One Co atom was replaced in each of 3 of its planes. At each site, PET-MAD relaxed 32 starts up to 1.5 Å off the site, and DFT the lowest one or two that stayed within 2.4 Å of it and left the other atoms on theirs. Any structure in which whole planes of the film had slid was set aside, even if lower, since these values are for the unfaulted film. The guest may be lower between the atoms, on top of the face, or where a neighbour has filled the site, none of which is sought here, and nor is any barrier.", "known_errors": ["Our check against measurements, mostly quoted ones, had only lone atoms in pure metals, with no halogen and only two on a lattice site. It added the interstitials' zero-point energies. For the deepest H's energy against the enthalpy of solution in the bulk, in 14 cases (H), rev-vdW-DF2 was off by a mean 0.11 eV (24% of their mean size), and by 21% in the changes between them, which met our mark. The first figure is 42% in RPBE, 52% in BEEF-vdW and 23% in r²SCAN+rVV10. For the face's state against the deepest, beside the enthalpy of segregation, in 15 cases (C, S, Si and H), rev-vdW-DF2 was off by a mean 0.29 eV (23% of their mean size), and by 56% in the changes between them, which missed our mark. The first figure is 25% in RPBE, 25% in BEEF-vdW and 30% in r²SCAN+rVV10. Those on a lattice site were off by 0.70 eV (50%) and 0.75 eV (79%), against measurements that we had marked beforehand as weak.", "In random samples, the differences between a case's states and tops moved by a mean 0.01 eV (1% of their mean size) and at most 0.10 eV, in 174 cases, with two more k-points each way in rev-vdW-DF2. Lone atoms' formation energies then moved by a mean 0.01 eV (1% of their mean size) and at most 0.14 eV, in 171 cases. The Bader charges' grid wasn't tested.", "Our DFT code, a second code with its own datasets, differed on the energies between states and tops by a mean 0.02 eV (1% of their mean size) and at most 0.14 eV, in 122 cases, and in r²SCAN+rVV10 by a mean 0.02 eV (1% of their mean size) and at most 0.15 eV, in 122 cases. It didn't repeat the formation energies.", "On lattice sites, a larger slab moved those differences in rev-vdW-DF2 by a mean 0.11 eV (13% of their mean size) and at most 0.53 eV, in 18 cases, and the formation energies by a mean 0.09 eV (5% of their mean size) and at most 0.59 eV, in 20 cases.", "Between the atoms, a larger slab moved those differences in rev-vdW-DF2 by a mean 0.08 eV (4% of their mean size) and at most 0.37 eV, in 9 cases, and the formation energies by a mean 0.05 eV (4% of their mean size) and at most 0.20 eV, in 9 cases.", "With three times the starts, on the same potential, 1 of 119 states and 1 of 15 tops were new or over 0.05 eV lower."], "sites": [{"site_under_the_outermost_atoms_Å": 0.0, "the_guest_lies": "in the site", "formation_energy_eV": {"rev-vdW-DF2": 0.6, "RPBE": 0.67, "BEEF-vdW": 0.65, "r²SCAN+rVV10": 0.43, "range": "0.24 eV, 41% of their mean size", "signs": "agree"}, "energy_over_that_at_3.8_Å_eV": {"rev-vdW-DF2": -1.38, "RPBE": -1.19, "BEEF-vdW": -1.22, "r²SCAN+rVV10": -1.43, "range": "0.24 eV, 18% of their mean size", "signs": "agree"}, "in_rev-vdW-DF2": {"move_off_the_site_Å": 0.32, "height_over_the_clean_face's_outermost_atoms_Å": 0.32, "nearest_neighbours_Å": {"Si": [2.54, 2.54, 2.54, 2.54, 2.56, 2.56]}, "bader_charge_e": -0.23, "largest_move_of_a_film_atom_Å": 0.28, "it_and_its_neighbours_Å": "Si 0.00 0.00 0.32; Si 0.84 -2.39 0.10; Si 2.54 0.01 0.10; Si -0.84 2.39 0.10; Si -2.54 -0.01 0.10; Si 0.75 1.06 -1.89; Si -0.75 -1.06 -1.89"}}, {"site_under_the_outermost_atoms_Å": 1.9, "the_guest_lies": "in the site", "formation_energy_eV": {"rev-vdW-DF2": 1.78, "RPBE": 1.74, "BEEF-vdW": 1.72, "r²SCAN+rVV10": 1.69, "range": "0.09 eV, 5% of their mean size", "signs": "agree"}, "energy_over_that_at_3.8_Å_eV": {"rev-vdW-DF2": -0.2, "RPBE": -0.12, "BEEF-vdW": -0.15, "r²SCAN+rVV10": -0.17, "range": "0.08 eV, 50% of their mean size", "signs": "agree"}, "in_rev-vdW-DF2": {"move_off_the_site_Å": 0.13, "height_over_the_clean_face's_outermost_atoms_Å": -1.8, "nearest_neighbours_Å": {"Si": [2.47, 2.47, 2.48, 2.48, 2.48, 2.48, 2.5, 2.5]}, "bader_charge_e": -0.6, "largest_move_of_a_film_atom_Å": 0.34, "it_and_its_neighbours_Å": "Si 0.00 0.00 -1.80; Si -0.77 -1.09 0.28; Si 0.77 1.09 0.28; Si 2.48 0.01 -1.81; Si 0.82 -2.34 -1.81; Si -2.48 -0.01 -1.81; Si -0.82 2.34 -1.81; Si -0.80 -1.13 -3.88; Si 0.80 1.13 -3.88"}}, {"site_under_the_outermost_atoms_Å": 3.8, "the_guest_lies": "in the site", "formation_energy_eV": {"rev-vdW-DF2": 1.98, "RPBE": 1.86, "BEEF-vdW": 1.87, "r²SCAN+rVV10": 1.86, "range": "0.12 eV, 6% of their mean size", "signs": "agree"}, "in_rev-vdW-DF2": {"move_off_the_site_Å": 0.1, "height_over_the_clean_face's_outermost_atoms_Å": -3.69, "nearest_neighbours_Å": {"Si": [2.47, 2.47, 2.47, 2.47, 2.5, 2.5, 2.52, 2.52]}, "bader_charge_e": -0.6, "largest_move_of_a_film_atom_Å": 0.29, "it_and_its_neighbours_Å": "Si 0.00 0.00 -3.69; Si 0.82 -2.32 -3.78; Si -0.82 2.32 -3.78; Si 2.46 0.00 -3.78; Si -2.47 0.00 -3.78; Si -0.80 -1.14 -5.76; Si 0.80 1.14 -5.76; Si 0.80 1.13 -1.59; Si -0.80 -1.13 -1.59"}}], "doubts": ["Some of these results are doubtful; see the notes after them."], "notes_on_the_results": {"doubts": ["The state at 1.9 Å isn't the lowest that was found. A structure with one of the film's atoms moved by over 1.5 Å lies 0.15 eV lower, in rev-vdW-DF2 on the structures' mesh, and such structures weren't sought for themselves."]}, "run_times": ["rev-vdW-DF2 single points on a crystal at several volumes in VASP, 3 runs (2 to 3 atoms): 390 to 432 s each on 16 vCPUs (AMD EPYC).", "RPBE single points on a crystal at several volumes in VASP, 3 runs (2 to 3 atoms): 23 to 76 s each on 16 vCPUs (AMD EPYC).", "BEEF-vdW single points on a crystal at several volumes in VASP, 3 runs (2 to 3 atoms): 395 to 445 s each on 16 vCPUs (AMD EPYC).", "r²SCAN+rVV10 single points on a crystal at several volumes in VASP, 3 runs (2 to 3 atoms): 148 to 367 s each on 16 vCPUs (AMD EPYC).", "a search with the learned potential PET-MAD, 4 runs (72 atoms): 59 to 75 s each on 16 vCPUs (AMD EPYC, Intel Xeon).", "rev-vdW-DF2 relaxation of a slab in VASP, with the learned potential PET-MAD choosing the steps, 6 runs (72 atoms): 326 to 827 s each on 16 vCPUs (AMD EPYC, Intel Xeon).", "rev-vdW-DF2 single point on a slab in VASP, with Bader's charges by critic2, 4 runs (72 atoms): 418 to 658 s each on 16 vCPUs (AMD EPYC).", "RPBE, BEEF-vdW and r²SCAN+rVV10 single points on a slab in VASP, 4 runs (72 atoms): 2,186 to 3,177 s each on 16 vCPUs (AMD EPYC, Intel Xeon).", "rev-vdW-DF2 test for spin in VASP, 4 runs (72 atoms): 761 to 1,133 s each on 16 vCPUs (AMD EPYC, Intel Xeon)."]}